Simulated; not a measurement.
{"formula": "NaNpTaO6", "space_group": "P-31c", "property": "orbital make-up of the electronic states", "method": {"name": "r²SCAN+U (U = 1 eV on Np), with Löwdin's projections of the states", "program": "dft", "known_error": "We haven't tested it with a U on an f shell, and without a U another choice of orbitals often changes a share by 10 to 60% of itself, and typically moves a centre by 0.1 eV, or by 0.3 for an early metal's d and 0.7 for a metal's p."}, "notes": ["The DFT code projects the states on free atoms' orbitals, made orthogonal by Löwdin's method, and our own script averages over energy, so counts and shares are approximate.", "A shell's centre is the mean energy of the middle 80% of its filled states, over all its element's atoms, and its marks are the means around their 10% and 90% points. Its count includes its share of the bonds, so a formally empty shell has one too.", "What a shell has below the lowest energy that is counted, as in the 2s bands of N, O and F, is left out, so its count can be short.", "Energies are from the valence-band top, and states are counted down to −12 eV. A shell may have gaps between its marks, so its centre is a mean and needn't be a level. Weight in a distant band can pull a mark far out, and the centre too.", "The U lowers the filled states of the shell that it acts on and raises the empty ones, so these figures depend on its size.", "In reality the 5f states of Np are much changed by spin–orbit coupling and by correlation, which are left out, so their figures are only a rough guide.", "The shares of the highest filled and the lowest empty state are means over any states that are degenerate with them. Those within 0.3 eV can differ, since a flatter band nearby can outweigh that state.", "The rest of the states lies in shells that aren't named, such as most elements' outer s, or in no orbital, as between the atoms. Most metals' empty p shells aren't projected on, so their neighbours' counts and shares take in part of that weight.", "The d shell of Np is wide enough to take in part of the neighbours' states, so its weight in the filled states can be too high.", "These states are calculated without spin–orbit coupling, which would split Ta 5d.", "The remaining notes are on the crystal's structure and ground state.", "The ground state's moments on neptunium are the spins alone, without the orbital moments that spin–orbit coupling brings. The real moments on neptunium, and their order, may be quite different, or they may vanish.", "With spin–orbit coupling a gap in r²SCAN+U is usually too narrow, so it needn't be nearer the real one than the gap without.", "r²SCAN+U can choose the wrong magnetic order, or give one to a crystal that really has none."], "caution": "The crystal's structure or ground state is in some doubt; see the notes after the results.", "values": {"filled_shells": {"Np 6d": {"electrons_per_atom": 1.6, "centre_eV": -3.54, "lower_mark_eV": -4.5, "upper_mark_eV": -1.8}, "Np 5f": {"electrons_per_atom": 3.5, "centre_eV": -1.51, "lower_mark_eV": -3.3, "upper_mark_eV": -0.2}, "Ta 5d": {"electrons_per_atom": 2.3, "centre_eV": -3.57, "lower_mark_eV": -4.4, "upper_mark_eV": -1.8}, "O 2p": {"electrons_per_atom": 4.7, "centre_eV": -2.31, "lower_mark_eV": -4.2, "upper_mark_eV": -0.7}}, "shares_within_0.3_eV_of_the_valence_band_top_percent": {"Np 5f": 69, "O 2p": 29, "Ta 5d": 1, "the rest": 1}, "shares_within_0.3_eV_of_the_conduction_band_bottom_percent": {"Np 5f": 80, "O 2p": 11, "Ta 5d": 6, "the rest": 2}, "shares_of_the_highest_filled_state_percent": {"O 2p": 58, "Np 5f": 40, "the rest": 2}, "shares_of_the_lowest_empty_state_percent": {"Np 5f": 71, "Ta 5d": 15, "O 2p": 10, "Np 6d": 2, "the rest": 3}, "other_spins_edge_below_the_valence_band_top_eV": 0.28, "other_spins_edge_above_the_conduction_band_bottom_eV": 0.2, "top_and_bottom_have_opposite_spins": false}, "structure": {"cell": {"a": 5.492, "c": 9.864}, "sites": [["Na", "2b", 0, 0, 0], ["Np", "2c", "1/3", "2/3", 0.25], ["Ta", "2d", "2/3", "1/3", 0.25], ["O", "12i", 0.01, 0.3782, 0.6427]], "relaxed_in": "r²SCAN+U (U = 1 eV on Np)", "starting_structure": "a calculated one from the Alexandria database"}, "ground_state": {"method": "r²SCAN+U", "program": "dft", "energy_above_hull_meV_per_atom": 92, "magnetic_order": "ferromagnetic", "kind_of_order_is_decided_in_this_method": false}, "notes_on_the_results": {"notes": ["The remaining notes are on the crystal's structure and ground state.", "The magnetic order is undecided, since the lowest states are too close to rank with confidence.", "The gap depends on the order: in r²SCAN+U and on the same k-points, another state, with opposed spins and no net moment, has a gap that is 0.12 eV wider.", "The electrons with a U may settle in several states, and this is the lowest that a search found in this cell."]}, "run_times": {"this_property": ["r²SCAN+U single point with density of states (18 atoms, 108 k-points, 864-point k-mesh for the density of states, spin-polarised): 35 s on 16 vCPUs (AMD EPYC)."]}}